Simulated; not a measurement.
{"formula": "TbIr2Si2", "space_group": "I4/mmm", "property": "relaxed structure and formation energy", "method": {"name": "r²SCAN", "program": "our DFT code", "known_error": "On compounds of trivalent lanthanides with 4f in the core in our tests, it missed measured volumes by 1.5% and five formation enthalpies by 0.1 eV per atom on average. Its competing phases and elements may have used one too. Put on one zero, their energies agreed within 0.13 meV per atom in nine of ten, but about one magnetic run in fifty ended in another state."}, "notes": ["A learned potential took the relaxation's first steps, and DFT finished it. No distortion of lower symmetry was looked for, except any that an order of spins or orbitals brings, so the crystal may be unstable against one.", "The values with spin–orbit coupling rest on a further run, with no atom moved. All the others leave it out. In our tests on six compounds, our DFT code and VASP differed by 0.01 eV per atom on average in the coupling's effect on the formation energy. The coupling's change in the states at the Fermi level is from a coarse mesh of k-points, which in our tests left it up to 0.06 per eV per atom off.", "The hull is built from a list of measured and predicted phases of these elements, in the same method. Most of those were relaxed by a learned potential and then loosely by DFT, which in a few left the potential's cell as it was.", "The states at the Fermi level are averaged over about 0.1 eV.", "The formation energy is relative to hcp Tb (taken without spin, though weak 5d moments would lower it by about 20 meV per atom), fcc Ir and diamond Si.", "Tb is calculated as trivalent, with its 4f electrons held in the core, so their moment and levels are left out. Its PAW file is pslibrary's, regenerated with an added f projector that was set by agreement with VASP.", "Holding 4f in the core leaves false steps in formation energy from one lanthanide to the next. The energy above the hull mostly cancels these steps. A frozen 4f shell overstates the lanthanides' contraction. In our r²SCAN tests against measured cells, insulators' volumes were typically 2% too large with Pr or Nd and 1 to 2% too small with Dy to Tm, against 0.5% too large with Y, La or Lu.", "Its values with spin–orbit coupling are our DFT code's without it, plus the changes that VASP finds in r²SCAN, since our DFT code can't add it with our PAW files that hold 4f electrons in the core."], "caution": "Some of these results are doubtful; see the notes after them.", "values": {"formation_energy_eV_per_atom": -1.186, "energy_above_hull_meV_per_atom": 0, "band_gap_eV": 0.0, "states_at_fermi_level_per_eV_per_atom": 0.36, "unenhanced_sommerfeld_coefficient_mJ_per_K2_per_mol_of_atoms": 0.86, "density_g_per_cm3": 12.13, "volume_Å3_per_atom": 16.41, "magnetic_order_without_4f_moments": "none", "formation_energy_with_spin_orbit_eV_per_atom": -1.168, "band_gap_with_spin_orbit_eV": 0.0, "states_at_fermi_level_with_spin_orbit_per_eV_per_atom": 0.37, "dimensions_of_bonding": 3, "is_polar": false, "nearest_neighbours_Å": {"Ir–Si": 2.4, "Tb–Si": 3.12}, "neighbours": {"Tb": "8 Si at 3.12 Å and 8 Ir at 3.21 Å", "Ir": "4 Si at 2.40 Å, 4 Ir at 2.87 Å and 4 Tb at 3.21 Å", "Si": "4 Ir at 2.40 Å, 1 Si at 2.43 Å and 4 Tb at 3.12 Å"}, "lowest_mixture_of_other_formulas": [{"formula": "Tb4Ir13Si9", "space_group": "Pmmn", "share_of_atoms": 0.416, "formation_energy_eV_per_atom": -1.078, "structure_is_by_analogy": true}, {"formula": "Tb2Ir3Si5", "space_group": "Ibam", "share_of_atoms": 0.32, "formation_energy_eV_per_atom": -1.061, "structure_is_from": "the Materials Project"}, {"formula": "Tb3Ir4Si4", "space_group": "Immm", "share_of_atoms": 0.264, "formation_energy_eV_per_atom": -1.148, "structure_is_from": "Alexandria"}], "energy_above_that_mixture_meV_per_atom": -95}, "measured": ["Measured at an unlisted temperature: a = 4.040 Å and c = 9.940 Å (Jaworska and Szytuła, Solid State Communications 63, 311, 1987; COD 1538571). The relaxed volume is 1.1% larger. In the measured cell, the relaxed fractional coordinates put every atom within 0.06 Å of its measured place. One Si atom's nearest Si in the measured crystal lies at 2.54 Å, and in the relaxed one those two lie 2.43 Å apart. Either the calculation or the measurement may be at fault, since published coordinates are often much less sure than the cell.", "The measured magnetic order of its Tb atoms is antiferromagnetic, with k = (0, 0, 1), by neutron diffraction (quoted by Kliemt et al., arXiv:1807.03657, 2018). The calculation holds the 4f electrons of Tb in the core, and so leaves out their moments.", "The measured direction of the moments of its Tb atoms is along c, by neutron diffraction (quoted by Kliemt et al., arXiv:1807.03657, 2018). The calculation holds the 4f electrons of Tb in the core, and so leaves out their moments.", "A real order can be non-collinear, or repeat over a longer distance than any of the few arrangements that are calculated.", "Measured: volume 16.22 Å³/atom (diffraction)."], "structure": {"cell": {"a": 4.063, "c": 9.941}, "sites": [["Tb", "2a", 0, 0, 0], ["Ir", "4d", 0, 0.5, 0.25], ["Si", "4e", 0, 0, 0.3777]], "relaxed_in": "r²SCAN", "before_relaxation": {"source": "a measured one from the Crystallography Open Database", "space_group": "I4/mmm", "cell": {"a": 4.04, "c": 9.94}, "sites": [["Tb", "2a", 0, 0, 0], ["Ir", "4d", 0, 0.5, 0.25], ["Si", "4e", 0, 0, 0.372]]}}, "notes_on_the_results": {"notes": ["Learned potentials relaxed some other structures of this formula and put them higher, and DFT didn't calculate them, so one may still be lower. The nearest is in space group P4/nmm, and is estimated to lie about 30 meV per atom higher.", "The relaxed crystal is itself among the listed phases, one from the Materials Project, and the Materials Project or the COD lists a sample in its space group.", "No lower state came from starting with parallel or opposed spins."]}, "run_times": {"relaxation_and_ground_state": ["The learned potential PET-OMat, first guess at the structure, which DFT may not use (5 atoms): 8 s on 4 vCPUs (Intel Xeon).", "Our DFT code, r²SCAN single point, 11 runs: from 5 s (5 atoms, 400 k-points, light settings) to 17 s (10 atoms, 216 k-points, spin-polarised, light settings) on 4 vCPUs (AMD EPYC), summing to 91 s.", "Our DFT code, r²SCAN single point (10 atoms, 256 k-points, spin-polarised, light settings): 9 s on 16 vCPUs (AMD EPYC).", "Our DFT code, r²SCAN relaxation (5 atoms, 512 k-points, 6 steps): 12 s on 4 vCPUs (AMD EPYC).", "Our DFT code, r²SCAN single point with band energies (5 atoms, 512 k-points, bands at 284 k-points): 12 s on 4 vCPUs (AMD EPYC)."]}}